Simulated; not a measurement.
{"formula": "SrCo2Si2", "space_group": "Fddd", "property": "Bader charges", "method": {"name": "r²SCAN, with Bader's analysis of the density", "program": "our DFT code", "known_error": "In our tests on over 100 crystals, our DFT code's and VASP's mean charges of an element differed by 0.01 e in the median, and by about 0.3 e at most, in perchlorates, where our DFT code's match a calculation with all the electrons."}, "notes": ["A Bader charge is not an oxidation state: in a salt it's usually smaller, and in an alloy it also counts how the atoms share the space.", "Our own script averages the atoms' charges, and gives any maximum of the density on a bond between two like atoms of a non-metal or metalloid to those atoms.", "Electrons between the atoms, as in an electride, count as an atom's unless the density has a maximum there.", "The remaining notes are on the crystal's structure and ground state.", "r²SCAN puts the magnetic metals Cr, Fe and Co too low in energy beside many of their compounds, so one that has been made can seem unstable, most of all where that element is among its competing phases."], "caution": "The crystal's structure or ground state is in some doubt; see the notes after the results.", "values": {"mean_charges_e": {"Sr": 1.4, "Co": -0.75, "Si": 0.05}, "mean_basin_volumes_Å3": {"Sr": 17.6, "Co": 16.1, "Si": 17.5}}, "structure": {"origin_choice": 2, "cell": {"a": 5.887, "b": 9.882, "c": 11.672}, "sites": [["Sr", "8a", 0.125, 0.125, 0.125], ["Co", "16g", 0.125, 0.125, 0.506], ["Si", "16f", 0.125, 0.4461, 0.125]], "relaxed_in": "r²SCAN", "starting_structure": "a calculated one from the Alexandria database"}, "ground_state": {"method": "r²SCAN", "program": "our DFT code", "energy_above_hull_meV_per_atom": 20, "magnetic_order": "antiferromagnetic"}, "notes_on_the_results": {"notes": ["The remaining notes are on the crystal's structure and ground state.", "The crystal lies 20 meV per atom above another structure of this formula, one from the Materials Project in space group I4/mmm.", "DFT often gives a metal weak moments that the real one lacks, so this one's may not be real."]}, "run_times": {"this_property": ["Our DFT code, r²SCAN single point with Bader charges (10 atoms, 500 k-points, spin-polarised): 34 s on 16 vCPUs (AMD EPYC)."]}}